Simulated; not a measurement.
{"formula": "CrRh2Zn", "space_group": "Fm-3m", "property": "magnetic moments under pressure", "method": {"name": "r²SCAN, from cells of slightly less and more volume with the shape and atoms relaxed, at 0 K", "program": "dft", "known_error": "In our tests of r²SCAN on three strongly magnetic metals, the net moment's fall with pressure was within 12% of the measured one in two of them, but three times too small in YFe₂, and in 29 crystals whose d ln m/d ln V was 1 or more, another meta-GGA found no magnetic order in half, and typically differed by a factor of two in the rest."}, "notes": ["The remaining notes are on the crystal's structure and ground state.", "r²SCAN can give a metal moments that are too large, or that the real one lacks, and can choose the wrong order."], "structure": {"cell": {"a": 5.983}, "sites": [["Cr", "4a", 0, 0, 0], ["Rh", "8c", 0.25, 0.25, 0.25], ["Zn", "4b", 0.5, 0.5, 0.5]], "relaxed_in": "r²SCAN", "starting_structure": "a calculated one from the Alexandria database"}, "values": {"log_moment_slope_with_log_volume": 1.34, "hydrostatic_bulk_modulus_GPa": 198}, "ground_state": {"method": "r²SCAN", "program": "dft", "energy_above_hull_meV_per_atom": 0, "magnetic_order": "antiferromagnetic"}, "notes_on_the_results": {"notes": ["With 2% less and more volume (steps of 0.02 in ln V), and the shape and atoms relaxed, in the same magnetic order, the pressure changes by +4.16 and −3.76 GPa, which is a bulk modulus of 198 GPa.", "The integral of the spin density's size, which is 0.78 μB per atom, changes by −2.69% when squeezed and by +2.68% when stretched, so d ln m/d ln V is 1.34."]}, "run_times": {"this_property": ["r²SCAN relaxation in a fixed cell, 7 runs (16 atoms, 432 k-points, spin-polarised, 1 step): 27 to 52 s each on 16 vCPUs (Intel Xeon), summing to 4.2 min."]}}